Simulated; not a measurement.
{"formula": "CuZn", "space_group": "Pm-3m", "property": "sound speeds, the Debye temperature, and rough estimates of the thermal conductivity", "method": {"name": "Christoffel's equation for sound, starting from the crystal as relaxed in vdW-DF2", "program": "VASP 6.6.1", "run_in": "vdW-DF2", "by_quantity": ["Debye temperature, longitudinal speed of sound, transverse speed of sound: vdW-DF2, from the elastic constants"], "in_general": "The elastic constants, from strained cells in the ground state's own method, give the speeds and the Debye temperature. Cahill's model gives the conductivity of a glass, and Slack's formula a rough one for the crystal, with no scattering calculated and the anharmonicity guessed from Poisson's ratio. In our test on 51 measured crystals, with r²SCAN's elastic constants, Slack's was typically off by a factor of 2.6, either way. The ground state's own program gives the stresses. Our own scripts fit the elastic constants to them, and apply the published formulas."}, "values": {"longitudinal_sound_speed_of_a_polycrystal_in_km/s": 3.7, "shear_sound_speed_of_a_polycrystal_in_km/s": 1.53, "Debye_mean_of_the_sound_speeds_in_km/s": 1.39, "highest_sound_speed_in_any_direction_in_km/s": 4.44, "lowest_sound_speed_in_any_direction_in_km/s": 0.45, "acoustic_impedance_of_a_polycrystal_in_MRayl": 27.4, "Debye_temperature_from_the_elastic_constants_in_K": 169, "least_lattice_thermal_conductivity_at_300_K_by_Cahill's_model_in_W/(m_K)": 0.6, "lattice_thermal_conductivity_at_300_K_by_Slack's_formula_in_W/(m_K)": null}, "structure": {"cell": {"a": 3.07}, "sites": [["Cu", "1a", 0, 0, 0], ["Zn", "1b", 0.5, 0.5, 0.5]], "relaxed_in": "vdW-DF2", "starting_structure": "a measured one from the Crystallography Open Database"}, "notes_on_the_results": {"notes": ["Sound, from the elastic constants by VASP's vdW-DF2: in a polycrystal 3.70 km/s lengthwise and 1.53 in shear, from a bulk modulus of 78.4 GPa, a shear modulus of 17.2 GPa and a density of 7.40 g/cm³. Its acoustic impedance is 27.4 MRayl.", "The three waves' speeds in km/s are 3.29, 2.61 and 2.61 along a. Over all directions they range from 0.45 to 4.44.", "Debye temperature: 169 K, from a mean speed of 1.39 km/s, which is over the single crystal's directions and weights the slowest waves most.", "Cahill's model gives 0.60 W/(m K) at 300 K for the conductivity that its lattice would have as a glass, which is roughly the least that it could have.", "In vdW-DF2 it is a metal, whose electrons carry and scatter heat, so Slack's estimate is left out."]}, "run_times": {"this_calculation": ["The learned potential PET-OMat, finite-difference Hessian to precondition DFT's relaxation, 2 runs (2 atoms): 1 s each on 4 vCPUs (Intel Xeon).", "VASP, vdW-DF2 relaxation in a fixed cell for the elastic constants, 2 runs (2 atoms, 27×27×27 k-mesh, 1 step): 5.7 to 7.1 min each on 16 vCPUs (AMD EPYC).", "Together these used 3.4 vCPU-hours."]}}